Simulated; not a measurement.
{"formula": "Ca2ZnGe2O7", "space_group": "P-42_1m", "property": "vacancy", "of": {"defect": "Ge vacancy", "charge": 0}, "method": {"name": "r²SCAN supercell, relaxed in a fixed cell", "program": "dft", "known_error": "In 25 pure metals the vacancy's energy was 0.3 eV from the measured one on average and up to 1.1 eV off, and five vacancies other than O's in compounds with a gap were 0.2 to 1.1 eV too low; no alloy or metallic compound was checked, and of magnetic compounds only two oxides, whose O vacancies were 0.3 and 0.9 eV too high."}, "notes": ["Only the neutral defect was calculated, though in a crystal with a gap a charged one may cost less.", "The remaining notes are on the crystal's structure and ground state.", "The gap in r²SCAN is typically 20 to 30% too narrow, by our tests."], "caution": "Some of these results are doubtful; see the notes after them.", "structure": {"cell": {"a": 7.959, "c": 5.155}, "sites": [["Ca", "4e", 0.1661, 0.6661, 0.4917], ["Zn", "2a", 0, 0, 0], ["Ge", "4e", 0.3549, 0.8549, 0.0568], ["O", "2c", 0, 0.5, 0.7985], ["O", "4e", 0.3604, 0.8604, 0.7234], ["O", "8f", 0.0864, 0.1732, 0.7747]], "relaxed_in": "r²SCAN", "starting_structure": "a measured one from the Crystallography Open Database"}, "values": {"formation_energy_with_its_atom_put_in_its_element_eV": null, "element_as": null, "change_of_net_moment_muB": null}, "ground_state": {"method": "r²SCAN", "program": "dft", "energy_above_hull_meV_per_atom": 29, "magnetic_order": "none"}, "notes_on_the_results": {"notes": ["Those differ slightly, which adds to the error of any difference between the runs, and can by itself fail a check.", "Its energy isn't settled. Of the 55 atoms over 5.1 Å away, it moves 4 by more than the 0.5 Å that is allowed. The largest such move is O's 0.70 Å, so the supercell may be too small for it, or the crystal unstable. The crystal itself has a lower form, into which the defect lets it relax. With the atom put back, the supercell of 96 atoms relaxes to 7 meV per atom under the crystal, or 0.69 eV in all. There O has moved furthest, by 0.66 Å, and to within 0.1 Å the space group is I-4. In a supercell of 96 atoms that repeats every 11.3 Å, the calculation gave 7.79 eV for the vacancy, against Ge (space group Fd-3m). The vacancy is set against the supercell relaxed without it, which lies 0.69 eV under the undistorted crystal. A lone vacancy's energy in this crystal may be very different, so nothing here counts as a value. A learned potential (PET-OMat) finds the crystal itself ready to distort, as DFT does, so DFT started from the undistorted crystal. There was no general search for other minima, and one may be lower. Nine further starting structures for DFT had a new bond or two between the vacancy's anions, or one anion moved into the empty site. One of the second kind gave the lowest form. Its lead over the other forms may include the crystal's own gain."]}, "run_times": {"this_property": ["The learned potential PET-OMat, relaxations of a supercell with a vacancy (95 atoms, 1 defect position): 2.6 min on 16 vCPUs (AMD EPYC).", "r²SCAN relaxation in a fixed cell, 14 runs (9 k-points): from 60 s (95 atoms, 12 steps) to 8.4 min (95 atoms, 43 steps) on 16 vCPUs, summing to 36 min.", "r²SCAN single point, 22 runs: from 37 s to 3.4 min (both of those: 95 atoms, 9 k-points, spin-polarised) on 16 vCPUs, summing to 30 min.", "r²SCAN single point, 2 runs (24 atoms): 14 s (36 k-points) and 20 s (64 k-points) on 4 vCPUs (AMD EPYC).", "r²SCAN single point (95 atoms, 9 k-points, spin-polarised): 5.8 min on 16 vCPUs (Intel Xeon).", "Together these used 20 vCPU-hours.", "Its runs, timed or not, include those on the perfect crystal, but not any shared ones behind its element's energy."]}}